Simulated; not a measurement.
{"formula": "GdNiZn", "space_group": "P-62m", "property": "surface energy and work function", "of": {"face": "(1 0 -1 0)", "terminations": ["half a plane of Zn, with GdNiZn at 1.44 Å beneath it as cut", "half a plane of Zn, with Ni at 0.59 Å beneath it as cut"]}, "method": {"name": "r²SCAN on a slab", "program": "dft", "known_error": "In our r²SCAN tests on four faces of Fe and Ni, work functions were 0.25 to 1.0 eV too low, and Fe's mean surface energy matched measurement; other magnets' are untested."}, "notes": ["Those differ slightly, which adds to the error of any difference between the runs, and can by itself fail a check.", "The slab was started in the crystal's magnetic order, and no other was tried at the face.", "The surface stress is rough: in our test on one face of a metal, it went from 0.8 to 1.9 N/m with the mesh and the thickness.", "The moments are sizes, for each element's outermost atoms, however deep those lie. Each is within a sphere whose radius is about 0.4 of its atom's shortest bond, so a change in that bond at the face changes the value by that alone.", "The cut leaves half of one plane on each side, and a face that ends in a whole plane can have very different values.", "The cut breaks 18.9 Gd–Zn (3.10 to 3.14 Å), 11.3 Gd–Ni (2.83 to 2.89 Å), 11.3 Ni–Zn (2.51 to 2.75 Å), 7.6 Gd–Gd (3.66 to 3.68 Å) and 3.8 Zn–Zn (2.88 to 2.89 Å) bonds per nm², for the two new faces together.", "The slab's two sides differ, so its energy and stress are their means, and any pair of numbers is in the order of the terminations.", "The slab is bare and stoichiometric. A learned potential (PET-OMat, with Tb for Gd) chose its cut and starting positions, from which r²SCAN relaxed it, with its middle held. A reconstruction may have been missed, and no other thickness was tried.", "The remaining notes are on the crystal's structure and ground state.", "r²SCAN can choose the wrong magnetic order in a metal."], "caution": "The crystal's structure or ground state is in some doubt; see the notes after the results.", "values": {"mean_surface_energy_J_per_m2": 1.34, "work_function_eV": [3.53, 3.69], "mean_tensile_surface_stress_averaged_over_directions_N_per_m": 0.5, "outer_atoms_move_out_from_slab_middle_A": [{"Zn": -0.19}, {"Zn": -0.21}], "moment_within_spheres_of_topmost_atoms_μB": [{"Gd": 7.08}, {"Gd": 7.06}], "their_moment_within_spheres_in_the_crystal_μB": [{"Gd": 7.09}, {"Gd": 7.07}]}, "structure": {"cell": {"a": 7.026, "c": 3.762}, "sites": [["Gd", "3f", 0.4125, 0, 0], ["Ni", "1a", 0, 0, 0], ["Ni", "2d", "1/3", "2/3", 0.5], ["Zn", "3g", 0.7632, 0, 0.5]], "relaxed_in": "r²SCAN", "starting_structure": "a calculated one from the Open Quantum Materials Database", "slab": {"atoms": 72, "thickness_A": 12.2, "surface_cell": {"a": 7.52, "b": 14.07, "gamma": 90.0}}}, "ground_state": {"method": "r²SCAN", "program": "dft", "energy_above_hull_meV_per_atom": 6, "magnetic_order": "antiferromagnetic", "kind_of_order_is_decided_in_this_method": false}, "notes_on_the_results": {"notes": ["Another cut of this face gives 1.35 J/m², as the mean of its two sides.", "Another cut of this face gives 1.5 J/m².", "The remaining notes are on the crystal's structure and ground state.", "The magnetic order is undecided, since the lowest states are too close to rank with confidence."]}, "run_times": {"this_property": ["The learned potential PET-OMat, first guess at the structure, which DFT may not use (18 atoms): 15 s on 4 vCPUs (AMD EPYC).", "The learned potential PET-OMat, screening and relaxations of candidate slabs, 3 runs (at most 96 atoms): from 38 s (1 face) to 3.8 min (9 faces) on 16 vCPUs (AMD EPYC), summing to 6.1 min.", "r²SCAN relaxation in a fixed cell, 5 runs (spin-polarised, cell with vacuum): from 2.3 min (36 atoms, 25 k-points, 4 steps) to 9.7 min (72 atoms, 15 k-points, 5 steps) on 16 vCPUs (AMD EPYC), summing to 23 min.", "r²SCAN single point, 5 runs (spin-polarised, cell with vacuum): from 2.1 min (36 atoms, 64 k-points) to 11 min (72 atoms, 32 k-points) on 16 vCPUs, summing to 28 min.", "r²SCAN single point (36 atoms, 352 k-points, spin-polarised): 7.0 min on 32 vCPUs (Intel Xeon).", "r²SCAN single point (18 atoms, 637 k-points, spin-polarised): 3.5 min on 16 vCPUs (AMD EPYC).", "r²SCAN single point (18 atoms, 720 k-points, spin-polarised): 18 s on one H100 GPU.", "r²SCAN single point (18 atoms, 704 k-points, spin-polarised): 1.8 h on 16 vCPUs (AMD EPYC).", "Together these used 48 vCPU-hours and 18 s of an H100.", "These runs were for 5 cuts of its faces together."]}}